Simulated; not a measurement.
{"property": "capture of carriers at a defect's level", "host": "bixbyite In₂O₃", "formula": "In2O3", "space_group": "Ia-3", "defect": "a vacancy of In next to an interstitial F", "symbol": "v_In–F_i", "level": "(0/-1)", "lies_on": "site 2 of In's 2 kinds (6 O at a mean 2.19 Å in the crystal)", "series": ["Capture at the levels of v_In–F_i in bixbyite In₂O₃", "Capture at the (0/-1) level of v_In in bixbyite In₂O₃, alone and with a neighbouring defect", "Capture at the (0/-1) level of F_i in bixbyite In₂O₃, alone and with a neighbouring defect"], "method": "Every value is calculated by DFT, and not measured, in our plane-wave PAW DFT code. Each is under its method's name: the screened hybrid HSE06; DD-r²SCAN, which is r²SCAN with a share of 1/ε∞ = 0.232 of unscreened exact exchange; the middle-range hybrid HISS; or plain r²SCAN, whose gap is too narrow. The cell has 160 sites, on r²SCAN's lattice, with one mean-value k-point and smooth cutoffs centred on 510 eV (HSE06 and HISS) and 570 eV (DD-r²SCAN and r²SCAN). Each charge's start came from a search of many sites, shapes and spins in r²SCAN and HSE06, on an earlier build. HSE06 relaxed those starts. To find two states that a downhill path joins, one charge's structure is then given the other charge and relaxed. Each method relaxed both states at those spins, and followed each along the line through the minima, with closed shells kept unpolarised. Lower electronic states were searched for at both minima's structures, and not at the other points. The points take a looser SCF tolerance than the default, which moved a test's energy by under 0.2 meV. Where the carrier leaves its orbital on the defect, the difference of the two curves is extended as a straight line. Levels have Kumagai and Oba's correction (Phys. Rev. B 89, 195205), and count from that method's own band edges. The ions beyond the cell are added, as a second vibration that a point charge displaces, to the relaxation energies, Huang–Rhys factors, light, barriers and cross-sections. Cross-sections follow Alkauskas, Yan and Van de Walle (Phys. Rev. B 90, 075202), on each method's anharmonic curves. All take HSE06's electron–phonon coupling with the bands within 26 meV of the edge, uncorrected for the cell's charge, and a point charge's Sommerfeld factor at HSE06's harmonic mean mass. That analysis is by our own code. There is no spin–orbit coupling, dispersion term, vibrational entropy or narrowing of the gap by vibrations.", "lab_check": {"result": "This kind missed most of the marks that were set before it was compared with measurements. Only its levels passed. The figures are HSE06's, mostly for Si, Ge and GaN, and no gate oxide or silicon nitride was checked.", "levels": "Passed in HSE06 and DD-r²SCAN, and missed in the other two. 55 of 57 were found, and missed by 0.13 eV on average (10% of the gap), and by up to 0.67. DD-r²SCAN's missed by 0.13, HISS's by 0.18 and r²SCAN's by 0.28. Differences within a host missed by 0.14 eV, which is 90% of their mean size, though those over 0.2 eV had the right sign in 93% of pairs. The only three in oxides (Ga₂O₃ and ZnO) were all about 0.4 eV too shallow (34 to 71% of their depth). HSE06's gaps of GaN and AlN are 8% too narrow, and the other hybrids' 5 to 16% too wide. Oxides' gaps may be further off.", "relaxation_energies": "Missed. 20 were too large by 0.17 eV on average (53% of the measured mean), as an offset and not a factor, and the other hybrids' were larger still. In GaN about 0.07 eV of that comes from how the measured ones are defined. Changes within a host were good to 28%, and those over 0.1 eV had the right sign in 96% of pairs. Ten phonon energies were 37% too low, largely as they leave out the ions beyond the cell.", "light": "Missed. All 16 energies were too low, by 0.45 eV on average (17%; DD-r²SCAN's missed by 12% and HISS's by 11%) and by up to 1.3 in ZnO, though changes over 0.2 eV within a host all had the right sign. Ten widths in GaN were within 11% on average, but their order was unreliable.", "cross_sections": "Missed badly. 30 of 44 got a value. The 16 that release under three times their relaxation energy were off by a median factor of 10, and by up to 10⁵. The other 14 were off by a median factor of about 6,000, and by up to 10¹⁰ or more, nearly all too low, as were all 7 at attractive centres.", "barriers": "Missed. The cross-sections' own had a value for only 11, which missed by 0.02 eV on average, or as much as their size. Of the 16 classical barriers on the curves, 8 were under 0.1 eV, and the rest were 0.12 to 2.3 eV. So a high barrier or a small cross-section here doesn't show that the real capture is slow."}, "known_error": "A random sample, of 69 levels of 25 defects, was repeated in HSE06 in a cell about twice as large, at one k-point. In gaps over 2 eV the levels moved by 0.3% of the gap on average, the relaxation energies by 1.5% of their mean and the barriers by 5% of theirs. In narrower gaps those were 1.3%, 7% and 27%, the last mostly in a few cases. Cross-sections typically moved under twofold, but at worst by over 10⁵ (in Ge). By the later, fuller set of those repeats, about one in nine distances between the minima, and one in seven Huang–Rhys factors, moved by 10% or more. Searching 26 crossings in all coordinates changed their barriers by about 20% of their mean, and lowered 5 by over 0.1 eV. In a small cell, VASP's HSE06 repeated 172 sums of the two relaxation energies to 0.3% of their mean in the wider gaps, and to 0.5% in the narrower. In one more it ended in another electronic state, and was 55% higher. A barrier that rests on an extended curve is rough. Searching 61 defects again, with three times the random moves, found a lower state at 7 of their 183 stable charges (4%).", "definitions": "Q is the mass-weighted distance along the straight line from the higher charge's minimum (x = 0) to the lower's (x = 1). A charge's relaxation energy is its energy at the other's structure above its own minimum. Its phonon energy is from the cell's curvature along Q about that minimum, and its Huang–Rhys factor counts the phonons in its relaxation. A barrier on the curves is the least classical energy at which the two states meet, with the carrier at its band's edge. Tunnelling or a crossing off the line can make a real activation energy far lower, and a repulsive centre's field adds to it. Marcus's is (released − λ)²/4λ, for the mean relaxation energy λ, where the two are within twofold. A capture is inverted if it releases more than the final charge's relaxation energy. Light's energies are vertical ones, between the level and that band's edge. They're given where they lie in the gap and both charges keep the carrier on the defect, and don't show that it glows. A width is at half height, for a Gaussian. It takes one vibration along the line for all those in the cell, and so is narrower than they would give wherever soft and stiff ones both take part. A cross-section is for direct capture by many phonons alone, into one final structure, and is the coefficient over √(3kT/m), with the density-of-states mass. It leaves out capture through excited or hydrogen-like states, other vibrations, Auger capture and light, so a real one can be far larger. The carrier is taken to be in its band, though many oxides trap holes by themselves. A host's atom between the sites, with an empty site beside it, has sometimes just swung aside by about 1 Å, with its bonds whole. A small v is a vacancy.", "notes_with_values_in_HSE06_unless_they_name_another_method": ["In this host HSE06 traps a hole with no defect, about 0.12 eV from its band's edge. So a defect binds one only by as much as its level is deeper than that.", "Some of these results are doubtful; see the notes after them."], "band_gap_eV": {"HSE06": 2.6, "DD-r²SCAN": 3.52, "HISS": 3.55, "r²SCAN": 1.67}, "level_above_valence_band_eV": {"HSE06": 2.04, "DD-r²SCAN": 2.51, "HISS": 2.45, "r²SCAN": 1.37}, "distance_between_the_minima_u½Å": {"HSE06": 3.74, "DD-r²SCAN": 3.87, "HISS": 3.81, "r²SCAN": 3.72}, "longest_move_of_an_atom_Å": {"HSE06": 0.43, "DD-r²SCAN": 0.43, "HISS": 0.42, "r²SCAN": 0.48}, "part_of_each_relaxation_energy_from_ions_beyond_the_cell_eV": 0.22, "states": [{"charge": 0, "net_spin_μB": 2, "structure_in_HSE06": "One O lies between the sites, with 1 O at 1.19 Å. One O lies between the sites, with 1 O at 1.19 Å. One F lies between the sites, with 3 In at 2.21 to 2.86 Å and 5 O at 2.37 to 2.77 Å. A 6-fold site of In is empty, 1.40 Å from the O, 1.53 Å from the O and 2.20 Å from the F. A 4-fold site of O is empty, 1.37 Å from the O, 2.36 Å from the O and 1.97 Å from the F. A 4-fold site of O is empty, 2.27 Å from the O, 1.36 Å from the O and 2.03 Å from the F.", "relaxation_energy_eV": {"HSE06": 1.38, "DD-r²SCAN": 1.51, "HISS": 1.65, "r²SCAN": 0.94}, "phonon_energy_meV": {"HSE06": 27, "DD-r²SCAN": 28, "HISS": 29, "r²SCAN": 24}, "Huang_Rhys_factor": {"HSE06": 45.0, "DD-r²SCAN": 50.0, "HISS": 53.0, "r²SCAN": 33.0}}, {"charge": -1, "net_spin_μB": 1, "structure_in_HSE06": "One O lies between the sites, with 1 O at 1.29 Å and 1 In at 2.23 Å. One O lies between the sites, with 1 O at 1.29 Å and 1 In at 2.24 Å. One F lies between the sites, with 3 In at 2.22 to 2.53 Å and 6 O at 2.46 to 2.80 Å. A 6-fold site of In is empty, 1.72 Å from the O, 1.74 Å from the O and 2.28 Å from the F. A 4-fold site of O is empty, 1.17 Å from the O, 2.30 Å from the O and 2.13 Å from the F. A 4-fold site of O is empty, 2.25 Å from the O, 1.16 Å from the O and 2.22 Å from the F.", "relaxation_is_a_rough_one_from_an_extended_curve_in": "HSE06, DD-r²SCAN, HISS and r²SCAN", "relaxation_energy_eV": {"HSE06": 1.63, "DD-r²SCAN": 1.77, "HISS": 1.88, "r²SCAN": 1.16}, "phonon_energy_meV": {"HSE06": 33, "DD-r²SCAN": 33, "HISS": 34, "r²SCAN": 28}, "Huang_Rhys_factor": {"HSE06": 45.0, "DD-r²SCAN": 50.0, "HISS": 51.0, "r²SCAN": 36.0}}], "electron_capture": {"reaction": "v_In–F_i(0) + e⁻ → v_In–F_i(-1)", "centre": "neutral", "energy_released_eV": {"HSE06": 0.56, "DD-r²SCAN": 1.01, "HISS": 1.1, "r²SCAN": 0.3}, "barrier_rests_on_an_extended_curve_in": "HISS", "barrier_on_the_curves_eV": {"DD-r²SCAN": 0.08, "HISS": 0.08}, "Marcus's_barrier_eV": {"HSE06": 0.15, "DD-r²SCAN": 0.06, "HISS": 0.06, "r²SCAN": 0.14}, "absorbed_light_that_frees_the_carrier_eV": {"HSE06": 1.94, "DD-r²SCAN": 2.51, "HISS": 2.75, "r²SCAN": 1.24}, "doubts_on_the_cross_section": "The coupling along the line is very weak, as it is where symmetry forbids it, so other vibrations, or a band just past the edge, may carry the capture.", "direct_multiphonon_cross_section_at_300_K_cm²": {"HSE06": 9.5e-20, "DD-r²SCAN": 5.9e-18, "HISS": 5.9e-18, "r²SCAN": 8.9e-20}, "its_range_among_the_hybrids_in_decades": 1.8, "in_HSE06": {"coupling_eV_per_u½Å": 0.0033, "coupling_taken_at": "v_In–F_i(-1)", "Sommerfeld_factor_at_300_K": 1.0, "coefficient_at_300_K_cm³_per_s": 2.4e-12, "cross_section_cm²": {"150 K": 2e-21, "450 K": 4.8e-19}, "its_activation_energy_near_300_K_eV": 0.12}}, "hole_capture": {"reaction": "v_In–F_i(-1) + h⁺ → v_In–F_i(0)", "centre": "attractive", "energy_released_eV": {"HSE06": 2.04, "DD-r²SCAN": 2.51, "HISS": 2.45, "r²SCAN": 1.37}, "barrier_rests_on_an_extended_curve_in": "HSE06, DD-r²SCAN, HISS and r²SCAN", "Marcus's_barrier_eV": {"HSE06": 0.05, "DD-r²SCAN": 0.12, "HISS": 0.07, "r²SCAN": 0.02}, "emitted_light_eV": {"HSE06": 0.67, "DD-r²SCAN": 1.01, "HISS": 0.8, "r²SCAN": 0.43}, "its_width_at_0_K_eV": {"HSE06": 0.44, "DD-r²SCAN": 0.47, "HISS": 0.52}, "doubts_on_the_cross_section": "In r²SCAN the curves cross close to the minimum at which the coupling was taken, where a coupling that is linear in the move vanishes, so the cross-section may be off tenfold or more, mostly by being too small. An attractive centre often captures much faster through its hydrogen-like states.", "direct_multiphonon_cross_section_at_300_K_cm²": {"HSE06": 5.4e-16, "DD-r²SCAN": 2.9e-17, "HISS": 4.8e-16, "r²SCAN": 1.7e-15}, "its_range_among_the_hybrids_in_decades": 1.3, "in_HSE06": {"coupling_eV_per_u½Å": 0.015, "coupling_taken_at": "v_In–F_i(-1)", "Sommerfeld_factor_at_300_K": 33.0, "coefficient_at_300_K_cm³_per_s": 2.8e-09, "cross_section_cm²": {"150 K": 3.7e-16, "450 K": 8.4e-16}, "its_activation_energy_near_300_K_eV": 0.03}}, "agreement_between_methods": {"the_level_lies": {"in the gap's upper half": "HSE06, DD-r²SCAN, HISS and r²SCAN"}, "the_lower_barrier_on_the_curves_is": {"neither, within 0.05 eV or both too high": "HSE06", "the electron's": "DD-r²SCAN and HISS", "the hole's": "r²SCAN"}, "the_electron's_capture_is": {"not inverted": "HSE06, DD-r²SCAN, HISS and r²SCAN"}, "the_hole's_capture_is": {"inverted": "HSE06, DD-r²SCAN, HISS and r²SCAN"}, "range_of_λ_among_the_hybrids_as_percent_of_its_mean": 16}, "atoms_in_HSE06": {"orbital_that_takes_the_carrier": "By Löwdin's projections at x = 0.5 and one k-point, which can make like atoms differ, it has 39% on O2 (mostly p) and 39% on O1 (mostly p), and 1% on the half of the atoms that is furthest from the defect.", "bonds_and_near_distances_that_change_most_Å_from_0_to_-1": ["In5–O1 2.677 → 2.231", "O4–O1 3.410 → 3.819", "O3–O1 2.862 → 3.213", "O4–O2 2.708 → 3.056", "In6–O2 2.583 → 2.243", "O1–O2 1.187 → 1.292", "In8–O8 2.212 → 2.132", "In7–O10 2.260 → 2.315", "In6–O9 2.108 → 2.161"], "shortest_distances_between_a_vacancy's_neighbours_Å": ["O–O 1.19 → 1.29 (2.96 in the perfect crystal)", "O–O 2.54 → 2.88 (3.30 in the perfect crystal)", "O–O 2.71 → 3.06 (2.81 in the perfect crystal)", "O–O 2.73 → 3.04 (3.56 in the perfect crystal)", "O–O 2.86 → 3.21 (2.81 in the perfect crystal)", "O–O 3.11 → 3.15 (2.83 in the perfect crystal)"], "columns": "atom | place at x = 0, in Å from the defect's middle | move to x = 1, in Å | moments at x = 0 and 1, in μB | Bader charges likewise", "nearest_atoms": ["O1 | -0.16 0.22 0.93 | 0.42 -0.09 0.02 | 0.95 0.49 | -0.01 -0.36", "O2 | -0.10 1.06 0.09 | 0.35 -0.07 -0.10 | 0.88 0.45 | -0.08 -0.39", "F1 | 0.61 -1.09 -0.89 | -0.12 -0.21 -0.15 | 0.01 0.01 | -0.80 -0.79", "In1 | 1.78 -0.26 -2.57 | -0.03 0.00 0.02 | 0.00 0.01 | 1.99 1.99", "In2 | 1.82 -2.67 0.11 | -0.01 0.01 0.01 | 0.00 0.00 | 2.00 2.00", "In3 | -0.88 2.18 -2.63 | -0.01 -0.02 0.05 | 0.00 0.00 | 1.93 1.93", "In4 | -0.90 -2.31 2.53 | 0.01 0.05 -0.03 | 0.00 0.00 | 1.93 1.93", "O3 | -2.37 -1.58 1.27 | -0.06 -0.03 0.01 | 0.01 0.00 | -1.28 -1.28", "O4 | -2.36 1.50 -1.34 | -0.08 0.01 -0.03 | 0.03 0.00 | -1.27 -1.28", "In5 | 1.87 0.01 2.65 | -0.06 0.06 -0.10 | 0.01 0.01 | 1.94 1.96", "In6 | 1.90 2.65 -0.26 | -0.07 -0.08 0.01 | 0.02 0.01 | 1.95 1.97", "O5 | 2.99 -1.60 -1.29 | -0.02 0.02 0.01 | 0.00 0.00 | -1.30 -1.30", "O6 | -2.11 -1.55 -1.84 | -0.06 -0.03 -0.04 | 0.00 0.00 | -1.28 -1.28", "O7 | -2.16 1.50 1.84 | 0.02 -0.01 -0.04 | 0.02 0.00 | -1.28 -1.28", "In7 | -0.80 -2.93 -2.57 | 0.03 0.02 0.04 | 0.00 0.00 | 1.99 2.01", "O8 | 2.74 1.37 1.21 | 0.13 0.05 0.00 | 0.00 0.00 | -1.31 -1.32", "O9 | 3.14 4.08 -1.18 | -0.03 -0.04 0.02 | 0.00 0.00 | -1.31 -1.31", "O10 | -2.38 -3.75 -3.95 | 0.00 -0.01 0.00 | 0.00 0.00 | -1.31 -1.31", "In8 | 4.33 2.17 2.53 | 0.02 0.01 0.01 | 0.00 0.00 | 1.97 1.97"]}, "curves_in_HSE06": {"columns": "x | Q in u½Å | the cell's energy in eV above its own minimum, of v_In–F_i(0) | of v_In–F_i(-1). Brackets mark a point that the curve leaves out, as one charge's electrons are changing their state there or before it, and a dash one that wasn't obtained.", "points": ["-1.36 | -5.08 | 2.616 | (3.849)", "-1.01 | -3.80 | 1.414 | (2.654)", "-0.68 | -2.53 | 0.611 | (1.858)", "-0.34 | -1.26 | 0.147 | (1.397)", "0.00 | 0.00 | 0.000 | (1.185)", "0.25 | 0.94 | 0.078 | 0.852", "0.50 | 1.87 | 0.307 | 0.405", "0.75 | 2.81 | 0.675 | 0.108", "1.00 | 3.74 | 1.157 | 0.000", "1.29 | 4.83 | (1.688) | 0.167", "1.54 | 5.77 | – | 0.627", "1.79 | 6.69 | – | 1.429", "2.03 | 7.60 | – | 2.630"]}, "host_crystal": {"primitive_cell_Å": ["5.0785 5.0785 5.0785", "5.0785 -5.0785 -5.0785", "-5.0785 5.0785 -5.0785"], "supercell_matrix": [[-1, 1, 0], [-1, -1, -2], [-1, -2, -1]], "nearest_image_Å": 14.4, "means_over_directions_in_r²SCAN": {"optical_permittivity": 4.31, "static_permittivity": 10.5, "mean_longitudinal_optical_phonon_meV": 70}, "masses_of_one_band_and_valley_in_HSE06": {"electron": {"density_of_states": 0.22, "harmonic_mean": 0.22}, "hole": {"density_of_states": 5.0, "harmonic_mean": 4.4}}}, "notes_on_the_results": {"notes_with_values_in_HSE06_unless_they_name_another_method": ["The search for starts, in HSE06 or r²SCAN, met a state well under its own lowest v_In–F_i(0), at this charge or another, in which the host had rearranged further or another defect had formed. That state wasn't taken as a start.", "v_In–F_i(-1) is never the lowest charge (a negative U), by at least 0.14 eV: 0 and -2 are equal at 1.90 eV from the valence band's edge.", "The search for starts, in HSE06 or r²SCAN, met a state well under its own lowest v_In–F_i(-1), at this charge or another, in which the host had rearranged further or another defect had formed. That state wasn't taken as a start."]}, "run_times": ["HSE06 relaxation and search for lower electronic states in our DFT code, 3 runs (160 atoms): 29 to 51 s each on one H100.", "HSE06 in our DFT code: both charges' relaxations, the points of both curves, and the searches for lower electronic states (160 atoms): 271 s on one H100.", "HSE06 relaxation of the perfect supercell, and band edges in the primitive cell, in our DFT code (160 atoms): 18 s on one H200.", "HSE06 electron–phonon couplings with the band edges in our DFT code (160 atoms): 179 s on one H100.", "DD-r²SCAN in our DFT code: both charges' relaxations, the points of both curves, and the searches for lower electronic states (160 atoms): 407 s on one H100.", "DD-r²SCAN relaxation of the perfect supercell, and band edges in the primitive cell, in our DFT code (160 atoms): 16 s on one H100.", "HISS in our DFT code: both charges' relaxations, the points of both curves, and the searches for lower electronic states (160 atoms): 353 s on one H100.", "HISS relaxation of the perfect supercell, and band edges in the primitive cell, in our DFT code (160 atoms): 38 s on one H200.", "r²SCAN in our DFT code: both charges' relaxations, the points of both curves, and the searches for lower electronic states (160 atoms): 1,403 s on 32 vCPUs (Intel Xeon 6975P-C).", "r²SCAN relaxation of the perfect supercell, and band edges in the primitive cell, in our DFT code (160 atoms): 84 s on 32 vCPUs (Intel Xeon)."]}